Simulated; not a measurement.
{"formula": "PrH2", "space_group": "Fm-3m", "property": "plasma frequency and Fermi velocity", "method": {"name": "r²SCAN", "program": "Our DFT code and BoltzTraP2 26.3.1", "known_error": "In our tests on 28 metals, its plasma frequencies missed the measured ones by 13% in the median and were mostly too high, most of all in the magnets Fe and FeSn, at 1.7 and 2.6 times the measured."}, "notes": ["BoltzTraP2 interpolated the bands from 165 irreducible k-points. The sums over the Fermi surface are at 300 K, without spin–orbit coupling. The plasma frequency is Drude's, unscreened. All electrons are taken to have one mean free path λ, which isn't calculated. Correlations that make electrons heavier are left out.", "The remaining notes are on the crystal's structure and ground state.", "Pr is calculated as trivalent, with its 4f electrons held in the core, so their moment and levels are left out. Its PAW file is pslibrary's, regenerated with an added f projector that was set by agreement with VASP."], "values": {"plasma_frequency_eV": 4.25, "rms_fermi_velocity_1e5_m_per_s": 6.17, "resistivity_times_mean_free_path_1e-16_ohm_m2": 17.0}, "structure": {"cell": {"a": 5.559}, "sites": [["Pr", "4a", 0, 0, 0], ["H", "8c", 0.25, 0.25, 0.25]], "relaxed_in": "r²SCAN", "starting_structure": "a measured one, of the deuterated compound, from the Crystallography Open Database"}, "ground_state": {"method": "r²SCAN", "program": "our DFT code", "energy_above_hull_meV_per_atom": 0, "magnetic_order_without_4f_moments": "none"}, "run_times": {"this_property": ["Our DFT code, r²SCAN single point with band energies, 3 runs (3 atoms, 1,024 k-points): from 3 s (bands at 72 k-points) to 4 s (bands at 320 k-points) on 4 vCPUs (AMD EPYC), summing to 10 s.", "BoltzTraP2, band interpolation and Boltzmann transport, 2 runs (3 atoms, 1 band): 5 s (72 irreducible k-points) and 6 s (165 irreducible k-points) on 4 vCPUs (Intel Xeon).", "Together these used 84 vCPU-seconds."]}}